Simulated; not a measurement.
{"formula": "Ce2Pt2Cd", "space_group": "P4/mbm", "property": "orbital make-up of the electronic states", "method": {"name": "r²SCAN, with Löwdin's projections of the states", "program": "our DFT code", "known_error": "In our tests on 61 crystals, our DFT code and VASP agreed within 0.05 eV on a centre and 1 point on a share nine times in ten, but another choice of orbitals often changes a share by 10 to 60% of itself, and typically moves a centre by 0.1 eV, or by 0.3 for an early metal's d and 0.7 for a metal's p."}, "notes": ["Our DFT code projects the states on free atoms' orbitals, made orthogonal by Löwdin's method, and our own script averages over energy, so counts and shares are approximate.", "A shell's centre is the mean energy of the middle 80% of its filled states, over all its element's atoms, and its marks are the means around their 10% and 90% points. Its count includes its share of the bonds, so a formally empty shell has one too.", "In our tests against measurement (in arXiv:1505.05245 and arXiv:2007.11150), r²SCAN put the d states of Zn and Cd 1.6 to 3.2 eV too high.", "Energies are from the Fermi level, and states are counted down to −12 eV, or −17 for Ce 5d and Cd 4d. A shell may have gaps between its marks, so its centre is a mean and needn't be a level. Weight in a distant band can pull a mark far out, and the centre too.", "Densities of states are of both spins, and are converged to about 5%, except beside narrow peaks and in dips. Those at the Fermi level are averaged over about 0.1 eV, so beside a steep edge they take in its tail.", "The rest of the states lies in shells that aren't named, such as most elements' outer s, or in no orbital, as between the atoms. Most metals' empty p shells aren't projected on, so their neighbours' counts and shares take in part of that weight.", "The d shell of Ce is wide enough to take in part of the neighbours' states, so its weight in the filled states and at the Fermi level can be too high.", "These states are calculated without spin–orbit coupling, which would split Ce 4f and Pt 5d.", "The remaining notes are on the crystal's structure and ground state.", "r²SCAN leaves the 4f electron of trivalent Ce at the Fermi level, which can make an insulator a metal. A partly filled 4f shell has several states in r²SCAN, and a calculation can end in one that is up to 0.1 eV per atom above the lowest.", "r²SCAN can give a metal moments that are too large, or that the real one lacks, and can choose the wrong order."], "caution": "The crystal's structure or ground state is in some doubt; see the notes after the results.", "values": {"filled_shells": {"Ce 5d": {"electrons_per_atom": 2.3, "centre_eV": -2.74, "lower_mark_eV": -5.0, "upper_mark_eV": -0.3}, "Ce 4f": {"electrons_per_atom": 1.2, "centre_eV": -0.5, "lower_mark_eV": -2.9, "upper_mark_eV": -0.1}, "Pt 5d": {"electrons_per_atom": 8.9, "centre_eV": -3.47, "lower_mark_eV": -4.5, "upper_mark_eV": -2.4}, "Cd 4d": {"electrons_per_atom": 9.9, "centre_eV": -8.89, "lower_mark_eV": -9.0, "upper_mark_eV": -8.8}}, "states_at_the_fermi_level_per_eV_per_atom": 1.17, "mean_states_per_eV_per_atom_in_ranges_from_the_fermi_level": {"−1.5 to 0 eV": 0.64, "−0.3 to 0 eV": 1.46, "0 to 0.3 eV": 1.07, "0 to 1.5 eV": 2.61}, "shares_at_the_fermi_level_percent": {"Ce 4f": 49, "Ce 5d": 31, "Pt 5d": 5, "the rest": 15}, "states_at_the_fermi_level_per_eV_per_atom_of_its_element": {"Ce 5d": 0.89, "Ce 4f": 1.44, "Pt 5d": 0.15, "Cd 4d": 0.01}}, "structure": {"cell": {"a": 7.837, "c": 3.839}, "sites": [["Ce", "4g", 0.1709, 0.6709, 0], ["Pt", "4h", 0.3678, 0.8678, 0.5], ["Cd", "2b", 0, 0, 0.5]], "relaxed_in": "r²SCAN", "starting_structure": "a calculated one from the Materials Project"}, "ground_state": {"method": "r²SCAN", "program": "our DFT code", "energy_above_hull_meV_per_atom": 0, "magnetic_order": "antiferromagnetic", "kind_of_order_is_decided_in_this_method": false}, "notes_on_the_results": {"notes": ["Within 1.5 eV of the Fermi level the density of states, per eV and atom and averaged over about 0.1 eV, is highest (7.61) at the upper end of that range. Within 1.5 eV of the Fermi level it is lowest (0.13) at −1.00 eV.", "The remaining notes are on the crystal's structure and ground state.", "The magnetic order is undecided, since the lowest states are too close to rank with confidence.", "In its magnetic order, a distortion shifts atoms by up to 0.01 Å, which is averaged out in the structure that is given."]}, "run_times": {"this_property": ["Our DFT code, r²SCAN single point with density of states (20 atoms, 5×5×5 k-mesh, 9×9×9 k-mesh for the density of states, spin-polarised): 6.4 min on 16 vCPUs (AMD EPYC)."]}}